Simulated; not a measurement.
{"series": "on several surfaces: first Ta(NMe₂)₅ binds at X–H and loses NMe₂ as HNMe₂; and in this step the grafted group loses NMe₂ as HNMe₂ to another X–H", "what_changes": "the surface", "about": "These values are gathered from the members' own records, and the series may have further members that aren't given here. A pair of members is compared in the methods that have both. The methods disagree on it if two put it in opposite orders, each by more than any stated margin, and it's otherwise too close to tell if one is within that margin. Signs are counted likewise. A percentage is null where the mean size is within the margin. Agreement between methods doesn't show that they're right.", "quantities": [{"quantity": "the barrier from the lowest earlier minimum on the surface to the saddle, in eV", "methods_and_checks": [{"for": ["Si(100)-(2×1), with one OH and one H on each dimer, and every OH on the same side of the row", "α-cristobalite SiO₂(101) with 4.9 single silanols per nm²", "β-Si₃N₄(0001) with 6.0 NH₂ and 6.0 NH per nm²"], "about": "Plane-wave PAW DFT on slabs in VASP 6.6.1, with no zero-point terms. A learned potential proposed the structures, r²SCAN+rVV10 converged them, and any other method is a single point on those. This sort of step missed our check against measurements. Against 4 measured apparent activation energies, of silanes with silica's OH and of water with Al–CH₃, with zero-point terms added, r²SCAN+rVV10 was off by 0.27 eV on average (31% of their mean size), and too low in 2. On the same structures the error was 0.26 eV (30%) in HSE06-D3(BJ), 0.28 eV (33%) in rev-vdW-DF2, 0.48 eV (56%) in RPBE. Of 5 differences over 0.3 eV between those cases, r²SCAN+rVV10 had the right sign in 3, and was off by 0.45 eV (55%) on average. One reference was measured in supercritical CO₂, and one is our slope through two measured rates. No barrier of a metal precursor, or on a nitride, was checked. As a rough test of energies, one molecule's ligand exchanges in r²SCAN+rVV10 released this share of a whole cycle's measured heat, which includes the film's condensation: 72% for Al₂O₃. These checks, and any counts of repeated searches, are from calculations in our DFT code, another code. On our DFT code's structures for 81 cases, VASP's barriers and energies differed from that code's by a mean 0.016 eV in r²SCAN+rVV10 (1.4% of their mean size), by 0.009 eV or less in HSE06-D3(BJ) and RPBE (under 1%), and by 0.031 eV in rev-vdW-DF2 (3%). In the 38 quickest of 64 cases that were repeated whole, r²SCAN+rVV10's values differed by a median 0.013 eV (1%). But three of those searches ended with another path or site, and had values up to fourfold, or 1.5 eV, apart. RPBE has no dispersion term, so can put a state that dispersion binds, as it does a large adsorbed molecule, far too high. The methods' agreement is therefore also counted without it. A value “on a cluster” is a hybrid's on the slab, corrected to the named method on a cluster that is cut from it, and so isn't independent of that hybrid's."}, {"for": ["hydroxylated monoclinic HfO₂(001), with 7.6 bridging OH per nm²", "hydroxylated monoclinic ZrO₂(001), with 7.5 bridging OH per nm²", "hydroxylated α-Al₂O₃(0001), with 15.3 bridging OH per nm²"], "about": "Plane-wave PAW DFT on slabs in VASP 6.6.1, with no zero-point terms. A learned potential proposed the structures, r²SCAN+rVV10 converged them, and any other method is a single point on those. This sort of step missed our check against measurements. Against 4 measured apparent activation energies, of silanes with silica's OH and of water with Al–CH₃, with zero-point terms added, r²SCAN+rVV10 was off by 0.27 eV on average (31% of their mean size), and too low in 2. On the same structures the error was 0.26 eV (30%) in HSE06-D3(BJ), 0.28 eV (33%) in rev-vdW-DF2, 0.48 eV (56%) in RPBE. Of 5 differences over 0.3 eV between those cases, r²SCAN+rVV10 had the right sign in 3, and was off by 0.45 eV (55%) on average. One reference was measured in supercritical CO₂, and one is our slope through two measured rates. No barrier of a metal precursor, or on a nitride, was checked. As a rough test of energies, one molecule's ligand exchanges in r²SCAN+rVV10 released this share of a whole cycle's measured heat, which includes the film's condensation: 72% for Al₂O₃. These checks, and any counts of repeated searches, are from calculations in our DFT code, another code. On our DFT code's structures for 81 cases, VASP's barriers and energies differed from that code's by a mean 0.016 eV in r²SCAN+rVV10 (1.4% of their mean size), by 0.009 eV or less in HSE06-D3(BJ) and RPBE (under 1%), and by 0.031 eV in rev-vdW-DF2 (3%). In the 38 quickest of 64 cases that were repeated whole, r²SCAN+rVV10's values differed by a median 0.013 eV (1%). But three of those searches ended with another path or site, and had values up to fourfold, or 1.5 eV, apart. RPBE has no dispersion term, so can put a state that dispersion binds, as it does a large adsorbed molecule, far too high. The methods' agreement is therefore also counted without it."}], "members": [{"member": "Si(100)-(2×1), with one OH and one H on each dimer, and every OH on the same side of the row", "note": "Its own record lists a doubt. Its step draws two distant sites together, and its energies may be far lower at a closer pair.", "r²SCAN+rVV10": 0.4, "HSE06-D3(BJ)": 0.43, "rev-vdW-DF2": 0.35, "RPBE": 0.33, "ωB97M-V on a cluster": 0.37}, {"member": "hydroxylated monoclinic HfO₂(001), with 7.6 bridging OH per nm²", "note": "Its own record lists a doubt. Its path starts with a bond already parted, so its barrier may be only a later part's. Its largest rise ends at a product far above its lowest.", "r²SCAN+rVV10": 0.2, "HSE06-D3(BJ)": 0.13, "rev-vdW-DF2": 0.27, "RPBE": 0.32}, {"member": "hydroxylated monoclinic ZrO₂(001), with 7.5 bridging OH per nm²", "note": "Its own record lists a doubt. Its largest rise ends at a product far above its lowest.", "r²SCAN+rVV10": 0.12, "HSE06-D3(BJ)": 0.07, "rev-vdW-DF2": 0.02, "RPBE": -0.41}, {"member": "hydroxylated α-Al₂O₃(0001), with 15.3 bridging OH per nm²", "note": "Its own record lists a doubt.", "r²SCAN+rVV10": 0.56, "HSE06-D3(BJ)": 0.65, "rev-vdW-DF2": 0.58, "RPBE": 0.97}, {"member": "α-cristobalite SiO₂(101) with 4.9 single silanols per nm²", "r²SCAN+rVV10": 0.31, "HSE06-D3(BJ)": 0.37, "rev-vdW-DF2": 0.31, "RPBE": 0.63, "ωB97M-V on a cluster": 0.34}, {"member": "β-Si₃N₄(0001) with 6.0 NH₂ and 6.0 NH per nm²", "note": "Its own record lists a doubt. Its step draws two distant sites together, and its energies may be far lower at a closer pair.", "r²SCAN+rVV10": 1.44, "HSE06-D3(BJ)": 1.58, "rev-vdW-DF2": 1.41, "RPBE": 1.74, "ωB97M-V on a cluster": 1.64}], "agreement": {"margin": 0.03, "all methods but RPBE and ωB97M-V on a cluster": {"on_each_member's_sign": {"agree": 5, "disagree": 0, "too_close_to_tell": 1}, "on_each_pair's_order": {"agree": 15, "disagree": 0}}, "all methods": {"on_each_member's_sign": {"agree": 5, "disagree": 1}, "on_each_pair's_order": {"agree": 13, "disagree": 1, "too_close_to_tell": 1}}, "HSE06-D3(BJ) against r²SCAN+rVV10": {"on_each_member's_sign": {"agree": 6, "disagree": 0}, "on_each_pair's_order": {"agree": 15, "disagree": 0}, "mean_difference": 0.0333, "mean_absolute_difference_as_percent_of_the_mean_size": 14.5, "mean_absolute_difference_in_changes_between_members_as_percent_of_their_mean_size": 19.3}, "rev-vdW-DF2 against r²SCAN+rVV10": {"on_each_member's_sign": {"agree": 5, "disagree": 0, "too_close_to_tell": 1}, "on_each_pair's_order": {"agree": 15, "disagree": 0}, "mean_difference": -0.015, "mean_absolute_difference_as_percent_of_the_mean_size": 8.9, "mean_absolute_difference_in_changes_between_members_as_percent_of_their_mean_size": 14.0}, "RPBE against r²SCAN+rVV10": {"on_each_member's_sign": {"agree": 5, "disagree": 1}, "on_each_pair's_order": {"agree": 13, "disagree": 1, "too_close_to_tell": 1}, "mean_difference": 0.0917, "mean_absolute_difference_as_percent_of_the_mean_size": 57.8, "mean_absolute_difference_in_changes_between_members_as_percent_of_their_mean_size": 77.9}, "ωB97M-V on a cluster against r²SCAN+rVV10": {"on_each_member's_sign": {"agree": 3, "disagree": 0}, "on_each_pair's_order": {"agree": 2, "disagree": 0, "too_close_to_tell": 1}, "mean_difference": 0.0667, "mean_absolute_difference_as_percent_of_the_mean_size": 12.1, "mean_absolute_difference_in_changes_between_members_as_percent_of_their_mean_size": 20.4}}}, {"quantity": "the largest rise on the whole way from the reactants to the products, any desorption included, in eV", "methods_and_checks": [{"for": ["Si(100)-(2×1), with one OH and one H on each dimer, and every OH on the same side of the row", "α-cristobalite SiO₂(101) with 4.9 single silanols per nm²", "β-Si₃N₄(0001) with 6.0 NH₂ and 6.0 NH per nm²"], "about": "Plane-wave PAW DFT on slabs in VASP 6.6.1, with no zero-point terms. A learned potential proposed the structures, r²SCAN+rVV10 converged them, and any other method is a single point on those. This sort of step missed our check against measurements. Against 4 measured apparent activation energies, of silanes with silica's OH and of water with Al–CH₃, with zero-point terms added, r²SCAN+rVV10 was off by 0.27 eV on average (31% of their mean size), and too low in 2. On the same structures the error was 0.26 eV (30%) in HSE06-D3(BJ), 0.28 eV (33%) in rev-vdW-DF2, 0.48 eV (56%) in RPBE. Of 5 differences over 0.3 eV between those cases, r²SCAN+rVV10 had the right sign in 3, and was off by 0.45 eV (55%) on average. One reference was measured in supercritical CO₂, and one is our slope through two measured rates. No barrier of a metal precursor, or on a nitride, was checked. As a rough test of energies, one molecule's ligand exchanges in r²SCAN+rVV10 released this share of a whole cycle's measured heat, which includes the film's condensation: 72% for Al₂O₃. These checks, and any counts of repeated searches, are from calculations in our DFT code, another code. On our DFT code's structures for 81 cases, VASP's barriers and energies differed from that code's by a mean 0.016 eV in r²SCAN+rVV10 (1.4% of their mean size), by 0.009 eV or less in HSE06-D3(BJ) and RPBE (under 1%), and by 0.031 eV in rev-vdW-DF2 (3%). In the 38 quickest of 64 cases that were repeated whole, r²SCAN+rVV10's values differed by a median 0.013 eV (1%). But three of those searches ended with another path or site, and had values up to fourfold, or 1.5 eV, apart. RPBE has no dispersion term, so can put a state that dispersion binds, as it does a large adsorbed molecule, far too high. The methods' agreement is therefore also counted without it. A value “on a cluster” is a hybrid's on the slab, corrected to the named method on a cluster that is cut from it, and so isn't independent of that hybrid's."}, {"for": ["hydroxylated monoclinic HfO₂(001), with 7.6 bridging OH per nm²", "hydroxylated monoclinic ZrO₂(001), with 7.5 bridging OH per nm²", "hydroxylated α-Al₂O₃(0001), with 15.3 bridging OH per nm²"], "about": "Plane-wave PAW DFT on slabs in VASP 6.6.1, with no zero-point terms. A learned potential proposed the structures, r²SCAN+rVV10 converged them, and any other method is a single point on those. This sort of step missed our check against measurements. Against 4 measured apparent activation energies, of silanes with silica's OH and of water with Al–CH₃, with zero-point terms added, r²SCAN+rVV10 was off by 0.27 eV on average (31% of their mean size), and too low in 2. On the same structures the error was 0.26 eV (30%) in HSE06-D3(BJ), 0.28 eV (33%) in rev-vdW-DF2, 0.48 eV (56%) in RPBE. Of 5 differences over 0.3 eV between those cases, r²SCAN+rVV10 had the right sign in 3, and was off by 0.45 eV (55%) on average. One reference was measured in supercritical CO₂, and one is our slope through two measured rates. No barrier of a metal precursor, or on a nitride, was checked. As a rough test of energies, one molecule's ligand exchanges in r²SCAN+rVV10 released this share of a whole cycle's measured heat, which includes the film's condensation: 72% for Al₂O₃. These checks, and any counts of repeated searches, are from calculations in our DFT code, another code. On our DFT code's structures for 81 cases, VASP's barriers and energies differed from that code's by a mean 0.016 eV in r²SCAN+rVV10 (1.4% of their mean size), by 0.009 eV or less in HSE06-D3(BJ) and RPBE (under 1%), and by 0.031 eV in rev-vdW-DF2 (3%). In the 38 quickest of 64 cases that were repeated whole, r²SCAN+rVV10's values differed by a median 0.013 eV (1%). But three of those searches ended with another path or site, and had values up to fourfold, or 1.5 eV, apart. RPBE has no dispersion term, so can put a state that dispersion binds, as it does a large adsorbed molecule, far too high. The methods' agreement is therefore also counted without it."}], "members": [{"member": "Si(100)-(2×1), with one OH and one H on each dimer, and every OH on the same side of the row", "note": "Its own record lists a doubt. Its step draws two distant sites together, and its energies may be far lower at a closer pair.", "r²SCAN+rVV10": 0.56, "HSE06-D3(BJ)": 0.43, "rev-vdW-DF2": 0.47, "RPBE": 0.33, "ωB97M-V on a cluster": 0.47}, {"member": "hydroxylated monoclinic HfO₂(001), with 7.6 bridging OH per nm²", "note": "Other bonds changed too, so its value isn't this step's."}, {"member": "hydroxylated monoclinic ZrO₂(001), with 7.5 bridging OH per nm²", "note": "Other bonds changed too, so its value isn't this step's."}, {"member": "hydroxylated α-Al₂O₃(0001), with 15.3 bridging OH per nm²", "note": "Its own record lists a doubt.", "r²SCAN+rVV10": 0.56, "HSE06-D3(BJ)": 0.65, "rev-vdW-DF2": 0.58, "RPBE": 0.97}, {"member": "α-cristobalite SiO₂(101) with 4.9 single silanols per nm²", "r²SCAN+rVV10": 0.55, "HSE06-D3(BJ)": 0.53, "rev-vdW-DF2": 0.49, "RPBE": 0.63, "ωB97M-V on a cluster": 0.52}, {"member": "β-Si₃N₄(0001) with 6.0 NH₂ and 6.0 NH per nm²", "note": "Its own record lists a doubt. Its step draws two distant sites together, and its energies may be far lower at a closer pair.", "r²SCAN+rVV10": 1.44, "HSE06-D3(BJ)": 1.58, "rev-vdW-DF2": 1.41, "RPBE": 1.74, "ωB97M-V on a cluster": 1.64}], "agreement": {"margin": 0.03, "all methods but RPBE and ωB97M-V on a cluster": {"on_each_member's_sign": {"agree": 4, "disagree": 0}, "on_each_pair's_order": {"agree": 3, "disagree": 0, "too_close_to_tell": 3}}, "all methods": {"on_each_member's_sign": {"agree": 4, "disagree": 0}, "on_each_pair's_order": {"agree": 3, "disagree": 0, "too_close_to_tell": 3}}, "HSE06-D3(BJ) against r²SCAN+rVV10": {"on_each_member's_sign": {"agree": 4, "disagree": 0}, "on_each_pair's_order": {"agree": 3, "disagree": 0, "too_close_to_tell": 3}, "mean_difference": 0.02, "mean_absolute_difference_as_percent_of_the_mean_size": 12.2, "mean_absolute_difference_in_changes_between_members_as_percent_of_their_mean_size": 34.5}, "rev-vdW-DF2 against r²SCAN+rVV10": {"on_each_member's_sign": {"agree": 4, "disagree": 0}, "on_each_pair's_order": {"agree": 3, "disagree": 0, "too_close_to_tell": 3}, "mean_difference": -0.04, "mean_absolute_difference_as_percent_of_the_mean_size": 6.4, "mean_absolute_difference_in_changes_between_members_as_percent_of_their_mean_size": 13.5}, "RPBE against r²SCAN+rVV10": {"on_each_member's_sign": {"agree": 4, "disagree": 0}, "on_each_pair's_order": {"agree": 3, "disagree": 0, "too_close_to_tell": 3}, "mean_difference": 0.14, "mean_absolute_difference_as_percent_of_the_mean_size": 32.8, "mean_absolute_difference_in_changes_between_members_as_percent_of_their_mean_size": 80.1}, "ωB97M-V on a cluster against r²SCAN+rVV10": {"on_each_member's_sign": {"agree": 3, "disagree": 0}, "on_each_pair's_order": {"agree": 2, "disagree": 0, "too_close_to_tell": 1}, "mean_difference": 0.0267, "mean_absolute_difference_as_percent_of_the_mean_size": 12.5, "mean_absolute_difference_in_changes_between_members_as_percent_of_their_mean_size": 32.6}}}, {"quantity": "the reaction energy, in eV", "methods_and_checks": [{"for": ["Si(100)-(2×1), with one OH and one H on each dimer, and every OH on the same side of the row", "α-cristobalite SiO₂(101) with 4.9 single silanols per nm²", "β-Si₃N₄(0001) with 6.0 NH₂ and 6.0 NH per nm²"], "about": "Plane-wave PAW DFT on slabs in VASP 6.6.1, with no zero-point terms. A learned potential proposed the structures, r²SCAN+rVV10 converged them, and any other method is a single point on those. This sort of step missed our check against measurements. Against 4 measured apparent activation energies, of silanes with silica's OH and of water with Al–CH₃, with zero-point terms added, r²SCAN+rVV10 was off by 0.27 eV on average (31% of their mean size), and too low in 2. On the same structures the error was 0.26 eV (30%) in HSE06-D3(BJ), 0.28 eV (33%) in rev-vdW-DF2, 0.48 eV (56%) in RPBE. Of 5 differences over 0.3 eV between those cases, r²SCAN+rVV10 had the right sign in 3, and was off by 0.45 eV (55%) on average. One reference was measured in supercritical CO₂, and one is our slope through two measured rates. No barrier of a metal precursor, or on a nitride, was checked. As a rough test of energies, one molecule's ligand exchanges in r²SCAN+rVV10 released this share of a whole cycle's measured heat, which includes the film's condensation: 72% for Al₂O₃. These checks, and any counts of repeated searches, are from calculations in our DFT code, another code. On our DFT code's structures for 81 cases, VASP's barriers and energies differed from that code's by a mean 0.016 eV in r²SCAN+rVV10 (1.4% of their mean size), by 0.009 eV or less in HSE06-D3(BJ) and RPBE (under 1%), and by 0.031 eV in rev-vdW-DF2 (3%). In the 38 quickest of 64 cases that were repeated whole, r²SCAN+rVV10's values differed by a median 0.013 eV (1%). But three of those searches ended with another path or site, and had values up to fourfold, or 1.5 eV, apart. RPBE has no dispersion term, so can put a state that dispersion binds, as it does a large adsorbed molecule, far too high. The methods' agreement is therefore also counted without it. A value “on a cluster” is a hybrid's on the slab, corrected to the named method on a cluster that is cut from it, and so isn't independent of that hybrid's."}, {"for": ["hydroxylated monoclinic HfO₂(001), with 7.6 bridging OH per nm²", "hydroxylated monoclinic ZrO₂(001), with 7.5 bridging OH per nm²", "hydroxylated α-Al₂O₃(0001), with 15.3 bridging OH per nm²"], "about": "Plane-wave PAW DFT on slabs in VASP 6.6.1, with no zero-point terms. A learned potential proposed the structures, r²SCAN+rVV10 converged them, and any other method is a single point on those. This sort of step missed our check against measurements. Against 4 measured apparent activation energies, of silanes with silica's OH and of water with Al–CH₃, with zero-point terms added, r²SCAN+rVV10 was off by 0.27 eV on average (31% of their mean size), and too low in 2. On the same structures the error was 0.26 eV (30%) in HSE06-D3(BJ), 0.28 eV (33%) in rev-vdW-DF2, 0.48 eV (56%) in RPBE. Of 5 differences over 0.3 eV between those cases, r²SCAN+rVV10 had the right sign in 3, and was off by 0.45 eV (55%) on average. One reference was measured in supercritical CO₂, and one is our slope through two measured rates. No barrier of a metal precursor, or on a nitride, was checked. As a rough test of energies, one molecule's ligand exchanges in r²SCAN+rVV10 released this share of a whole cycle's measured heat, which includes the film's condensation: 72% for Al₂O₃. These checks, and any counts of repeated searches, are from calculations in our DFT code, another code. On our DFT code's structures for 81 cases, VASP's barriers and energies differed from that code's by a mean 0.016 eV in r²SCAN+rVV10 (1.4% of their mean size), by 0.009 eV or less in HSE06-D3(BJ) and RPBE (under 1%), and by 0.031 eV in rev-vdW-DF2 (3%). In the 38 quickest of 64 cases that were repeated whole, r²SCAN+rVV10's values differed by a median 0.013 eV (1%). But three of those searches ended with another path or site, and had values up to fourfold, or 1.5 eV, apart. RPBE has no dispersion term, so can put a state that dispersion binds, as it does a large adsorbed molecule, far too high. The methods' agreement is therefore also counted without it."}], "members": [{"member": "Si(100)-(2×1), with one OH and one H on each dimer, and every OH on the same side of the row", "note": "Its own record lists a doubt. Its step draws two distant sites together, and its energies may be far lower at a closer pair.", "r²SCAN+rVV10": 0.04, "HSE06-D3(BJ)": -0.04, "rev-vdW-DF2": 0.0, "RPBE": -1.0, "ωB97M-V on a cluster": -0.12}, {"member": "hydroxylated monoclinic HfO₂(001), with 7.6 bridging OH per nm²", "note": "Its own record lists a doubt. Its path starts with a bond already parted, so its barrier may be only a later part's. Its largest rise ends at a product far above its lowest.", "r²SCAN+rVV10": -0.59, "HSE06-D3(BJ)": -0.76, "rev-vdW-DF2": -0.7, "RPBE": -2.36}, {"member": "hydroxylated monoclinic ZrO₂(001), with 7.5 bridging OH per nm²", "note": "Its own record lists a doubt. Its largest rise ends at a product far above its lowest.", "r²SCAN+rVV10": -0.55, "HSE06-D3(BJ)": -0.68, "rev-vdW-DF2": -0.66, "RPBE": -2.09}, {"member": "hydroxylated α-Al₂O₃(0001), with 15.3 bridging OH per nm²", "note": "Its own record lists a doubt.", "r²SCAN+rVV10": -0.66, "HSE06-D3(BJ)": -0.71, "rev-vdW-DF2": -0.69, "RPBE": -1.37}, {"member": "α-cristobalite SiO₂(101) with 4.9 single silanols per nm²", "r²SCAN+rVV10": -0.31, "HSE06-D3(BJ)": -0.35, "rev-vdW-DF2": -0.29, "RPBE": -0.99}, {"member": "β-Si₃N₄(0001) with 6.0 NH₂ and 6.0 NH per nm²", "note": "Its own record lists a doubt. Its step draws two distant sites together, and its energies may be far lower at a closer pair.", "r²SCAN+rVV10": 0.62, "HSE06-D3(BJ)": 0.57, "rev-vdW-DF2": 0.52, "RPBE": -0.14}], "agreement": {"margin": 0.03, "all methods but RPBE and ωB97M-V on a cluster": {"on_each_member's_sign": {"agree": 5, "disagree": 1}, "on_each_pair's_order": {"agree": 13, "disagree": 1, "too_close_to_tell": 1}}, "all methods": {"on_each_member's_sign": {"agree": 4, "disagree": 2}, "on_each_pair's_order": {"agree": 12, "disagree": 2, "too_close_to_tell": 1}}, "HSE06-D3(BJ) against r²SCAN+rVV10": {"on_each_member's_sign": {"agree": 5, "disagree": 1}, "on_each_pair's_order": {"agree": 13, "disagree": 1, "too_close_to_tell": 1}, "mean_difference": -0.0867, "mean_absolute_difference_as_percent_of_the_mean_size": 18.8, "mean_absolute_difference_in_changes_between_members_as_percent_of_their_mean_size": 10.8}, "rev-vdW-DF2 against r²SCAN+rVV10": {"on_each_member's_sign": {"agree": 5, "disagree": 0, "too_close_to_tell": 1}, "on_each_pair's_order": {"agree": 13, "disagree": 0, "too_close_to_tell": 2}, "mean_difference": -0.0617, "mean_absolute_difference_as_percent_of_the_mean_size": 14.8, "mean_absolute_difference_in_changes_between_members_as_percent_of_their_mean_size": 11.1}, "RPBE against r²SCAN+rVV10": {"on_each_member's_sign": {"agree": 4, "disagree": 2}, "on_each_pair's_order": {"agree": 12, "disagree": 2, "too_close_to_tell": 1}, "mean_difference": -1.08, "mean_absolute_difference_as_percent_of_the_mean_size": 234.7, "mean_absolute_difference_in_changes_between_members_as_percent_of_their_mean_size": 96.4}}}]}